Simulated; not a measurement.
{"formula": "Ba2Cu2PuSe5", "space_group": "C2/m", "property": "relaxed structure and formation energy", "method": {"name": "r²SCAN+rVV10", "program": "dft", "known_error": "On compounds of Pa to Cm in our tests, with or without rVV10, it missed over 50 measured formation enthalpies by 0.07 to 0.08 eV per atom and 147 volumes by 2.2% on average."}, "notes": ["A learned potential took the relaxation's first steps, and DFT finished it. No distortion of lower symmetry was looked for, except any that an order of spins or orbitals brings, so the crystal may be unstable against one.", "The hull is built from a list of measured and predicted phases of these elements, in the same method. Most of those were relaxed by a learned potential and then loosely by DFT, which in a few left the potential's cell as it was.", "In our tests the cohesive energies of 22 transition metals missed by 0.4 eV per atom on average, and a compound carries its elements' errors in proportion.", "In our tests the cohesive energies of Th to Cm missed by up to 1 eV per atom.", "The density takes Pu's mass number as 244.", "A label such as Se1 counts that element's sites, in the structure's order.", "The formation energy is relative to bcc Ba, fcc Cu, distorted δ-Pu (not its usual form, antiferromagnetic in r²SCAN+rVV10, unlike the real metal) and trigonal Se.", "Our list of phases has no other structure of this formula, so none was compared.", "A partly filled 5f shell has several states in r²SCAN, and a calculation can end in one that is up to 0.1 eV per atom above the lowest, with another gap and another ranking of the magnetic orders.", "The moments on plutonium are the spins alone, without the orbital moment, which opposes the spin and is usually as large or larger. The real moments on plutonium, and their order, may be quite different, or they may vanish. With five 5f electrons plutonium's real moment is about 1 μB at most, and with six it is zero, so a larger spin here doesn't mean a larger real moment.", "Plutonium has no stable isotope, so this crystal is radioactive.", "r²SCAN+rVV10 can choose the wrong magnetic order, or give one to a crystal that really has none."], "values": {"formation_energy_eV_per_atom": -1.576, "energy_above_hull_meV_per_atom": 0, "cohesive_energy_eV_per_atom": 4.57, "band_gap_eV": 0.11, "gap_is_direct": false, "least_direct_gap_eV": 0.29, "density_g_per_cm3": 6.74, "volume_Å3_per_atom": 25.66, "magnetic_order": "antiferromagnetic", "kind_of_order_is_decided_in_this_method": true, "net_moment_μB_per_formula_unit": 0.0, "dimensions_of_bonding": 3, "is_polar": false, "nearest_neighbours_Å": {"Cu–Se": 2.42, "Pu–Se": 2.82, "Ba–Se": 3.18}, "neighbours": {"Ba": "8 Se at 3.18 to 3.58 Å", "Cu": "4 Se (1 at 2.42, 1 at 2.43 and 2 at 2.46 Å) and 2 Pu at 3.31 Å [CuSe₄ tetrahedron, angles 103 to 117°]", "Pu": "6 Se (2 at 2.82 and 4 at 2.90 Å) and 4 Cu at 3.31 Å [PuSe₆ octahedron]", "Se1": "2 Cu at 2.43 Å (180° apart) and 4 Ba at 3.18 Å", "Se2": "2 Cu at 2.46 Å (117° apart), 1 Pu at 2.82 Å and 3 Ba (2 at 3.29 and 1 at 3.58 Å)", "Se3": "1 Cu at 2.42 Å, 2 Pu at 2.90 Å and 3 Ba (1 at 3.44 and 2 at 3.45 Å)"}, "shortest_distances_of_other_pairs_Å": {"Ba–Cu": 3.8}, "lowest_mixture_of_other_formulas": [{"formula": "BaCuPuSe3", "space_group": "Cmcm", "share_of_atoms": 0.6, "formation_energy_eV_per_atom": -1.718, "structure_is_from": "Alexandria"}, {"formula": "BaCuSe2", "space_group": "P4/nmm", "share_of_atoms": 0.4, "formation_energy_eV_per_atom": -1.32, "structure_is_by_analogy": true}], "energy_above_that_mixture_meV_per_atom": -17}, "structure": {"cell": {"a": 14.089, "b": 4.197, "c": 9.632, "beta": 115.74}, "sites": [["Ba", "4i", 0.1764, 0, 0.7002], ["Cu", "4i", 0.4491, 0, 0.7109], ["Pu", "2a", 0, 0, 0], ["Se", "2d", 0, 0.5, 0.5], ["Se", "4i", 0.1474, 0, 0.3122], ["Se", "4i", 0.3827, 0, 0.0635]], "relaxed_in": "r²SCAN+rVV10", "before_relaxation": {"source": "a calculated one, made by putting other elements into a structure from the Materials Project or the Crystallography Open Database and relaxing it with the learned potential PET-OMat", "space_group": "C2/m", "cell": {"a": 14.175, "b": 4.249, "c": 9.778, "beta": 115.92}, "sites": [["Ba", "4i", 0.176, 0, 0.7029], ["Cu", "4i", 0.4471, 0, 0.7092], ["Pu", "2a", 0, 0, 0], ["Se", "2d", 0, 0.5, 0.5], ["Se", "4i", 0.1469, 0, 0.3091], ["Se", "4i", 0.3857, 0, 0.0607]]}}, "notes_on_the_results": {"notes": ["Through its 8 Se, Ba shares faces with 2 Ba, edges with 5 Ba, 5 Cu and 3 Pu, and corners with 2 Ba, 3 Cu and 3 Pu. Through its 4 Se, Cu shares edges with 5 Ba and 2 Pu, and corners with 3 Ba and 3 Cu (Cu–Se–Cu 117 to 180°). Through its 6 Se, Pu shares edges with 6 Ba, 4 Cu and 2 Pu, and corners with 6 Ba.", "The relaxed crystal is itself among the listed phases, one built by analogy with a form of Ba₂Cu₂USe₅.", "Its gap is called direct or indirect in the zone of the magnetic cell, which is twice as large as the crystal's primitive cell and folds its bands. r²SCAN puts the filled 5f levels of plutonium too high and the empty ones too low, so the real gap may be much wider than r²SCAN's.", "Its bands and formation energy have no values with spin–orbit coupling, since the further runs for that didn't find the crystal's gap again, even without the coupling. In r²SCAN+rVV10 their gaps are 0.16 eV with it and none without it, on their own k-mesh."]}, "run_times": {"relaxation_and_ground_state": ["The learned potential PET-OMat, first guess at the structure, which DFT may not use (10 atoms): 12 s on 4 vCPUs (AMD EPYC).", "r²SCAN+rVV10 single point (10 atoms, 36 k-points, spin-polarised): 1.8 min on 4 vCPUs (Intel Xeon).", "r²SCAN+rVV10 single point, 9 runs (spin-polarised): from 34 s (10 atoms, 144 k-points, light settings) to 11 min (20 atoms, 72 k-points, light settings) on 16 vCPUs, summing to 39 min.", "r²SCAN+rVV10 relaxation, 3 runs (spin-polarised): from 1.8 min (20 atoms, 60 k-points, 4 steps) to 2.8 min (10 atoms, 144 k-points, 6 steps) on 16 vCPUs (AMD EPYC), summing to 7.0 min.", "r²SCAN+rVV10 relaxation (20 atoms, 60 k-points, spin-polarised, 7 steps): 16 min on 32 vCPUs (AMD EPYC).", "r²SCAN+rVV10 single point with band energies, 5 runs (20 atoms, spin-polarised): from 74 s (36 k-points, bands at 12 k-points) to 5.0 min (96 k-points, bands at 94 k-points) on 16 vCPUs, summing to 13 min.", "r²SCAN+rVV10+SOC single point with band energies (20 atoms, 36 k-points, bands at 12 k-points): 83 min on 16 vCPUs (AMD EPYC).", "Together these used 47 vCPU-hours."]}}